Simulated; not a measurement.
{"series": "A molecule breaks one of a surface atom's bonds (the etchant: HF; the proton's relay: HF; the surface: amorphous SiO₂ with 4.1 OH per nm²; the site: 3; the bond: to *O (a back bond); the atom's bonds to the solid: 3)", "what_changes": "the atom's end groups", "about": "These values are gathered from the members' own records, and the series may have further members that aren't given here. A pair of members is compared in the methods that have both. The methods disagree on it if two put it in opposite orders, each by more than any stated margin, and it's otherwise too close to tell if one is within that margin. Signs are counted likewise. A percentage is null where the mean size is within the margin. Agreement between methods doesn't show that they're right.", "quantities": [{"quantity": "the barrier from the lowest earlier minimum on the surface to the saddle, in eV", "methods_and_checks": ["Plane-wave PAW DFT on slabs in the DFT code, with no zero-point terms. A learned potential proposed the structures, r²SCAN+rVV10 converged them, and any other method is a single point on those. Where 17 saddles from the same search were set against experiments, mostly for small molecules on silicon and metals, r²SCAN+rVV10's energy from the gas was off by 0.38 eV on average (70% of their mean size), and too low in 16. Against seven measured activation energies of eliminations from silanes, halodisilanes and germanes in the gas, r²SCAN+rVV10 with zero-point terms was off by 0.18 eV on average (8%), and missed our mark on the changes between like reactions (0.28 eV off, or about 100% of their mean size). On those molecules ωB97M-V (7%) and CCSD(T) (5%) met our marks. The highest step of one atom's removal didn't predict the measured activation energies of eight whole etches of Si and SiO₂, and missed our mark. Three of those, all by halogens or their atoms, had a stage for which no path to a stable product was found, and the other five were off by 0.8 eV on average (about 80%). RPBE has no dispersion term, so can put a state that dispersion binds, as it does a large adsorbed molecule, far too high. The methods' agreement is therefore also counted without it. A value “on a cluster” is a hybrid's on the slab, corrected to the named method on a cluster that is cut from it, and so isn't independent of that hybrid's."], "members": [{"member": "(OH)", "note": "Its own record lists a doubt. It counts from an adsorbed form off the path, in which one gas lies 5.5 Å from the nearest of the surface's reacting atoms, and 0.56 eV of it in r²SCAN+rVV10 is only the rise from there to the path's start.", "r²SCAN+rVV10": 1.4, "CCSD(T) on a cluster": 1.59, "HSE06-D3(BJ)": 1.52, "rev-vdW-DF2": 1.41, "RPBE": 1.46, "ωB97M-V": 1.44}, {"member": "F", "note": "Its own record lists a doubt.", "r²SCAN+rVV10": 1.06, "CCSD(T) on a cluster": 1.29, "HSE06-D3(BJ)": 1.21, "rev-vdW-DF2": 1.09, "RPBE": 1.22, "ωB97M-V": 1.16}], "agreement": {"margin": 0.03, "all methods but CCSD(T) on a cluster and RPBE": {"on_each_member's_sign": {"agree": 2, "disagree": 0}, "on_each_pair's_order": {"agree": 1, "disagree": 0}}, "all methods": {"on_each_member's_sign": {"agree": 2, "disagree": 0}, "on_each_pair's_order": {"agree": 1, "disagree": 0}}, "HSE06-D3(BJ) against r²SCAN+rVV10": {"on_each_member's_sign": {"agree": 2, "disagree": 0}, "on_each_pair's_order": {"agree": 1, "disagree": 0}, "mean_difference": 0.135, "mean_absolute_difference_as_percent_of_the_mean_size": 11.0, "mean_absolute_difference_in_changes_between_members_as_percent_of_their_mean_size": 8.8}, "rev-vdW-DF2 against r²SCAN+rVV10": {"on_each_member's_sign": {"agree": 2, "disagree": 0}, "on_each_pair's_order": {"agree": 1, "disagree": 0}, "mean_difference": 0.02, "mean_absolute_difference_as_percent_of_the_mean_size": 1.6, "mean_absolute_difference_in_changes_between_members_as_percent_of_their_mean_size": 5.9}, "ωB97M-V against r²SCAN+rVV10": {"on_each_member's_sign": {"agree": 2, "disagree": 0}, "on_each_pair's_order": {"agree": 1, "disagree": 0}, "mean_difference": 0.07, "mean_absolute_difference_as_percent_of_the_mean_size": 5.7, "mean_absolute_difference_in_changes_between_members_as_percent_of_their_mean_size": 17.6}, "CCSD(T) on a cluster against r²SCAN+rVV10": {"on_each_member's_sign": {"agree": 2, "disagree": 0}, "on_each_pair's_order": {"agree": 1, "disagree": 0}, "mean_difference": 0.21, "mean_absolute_difference_as_percent_of_the_mean_size": 17.1, "mean_absolute_difference_in_changes_between_members_as_percent_of_their_mean_size": 11.8}, "RPBE against r²SCAN+rVV10": {"on_each_member's_sign": {"agree": 2, "disagree": 0}, "on_each_pair's_order": {"agree": 1, "disagree": 0}, "mean_difference": 0.11, "mean_absolute_difference_as_percent_of_the_mean_size": 8.9, "mean_absolute_difference_in_changes_between_members_as_percent_of_their_mean_size": 29.4}}}, {"quantity": "the largest rise on the whole way from the reactants to the products, any desorption included, in eV", "methods_and_checks": ["Plane-wave PAW DFT on slabs in the DFT code, with no zero-point terms. A learned potential proposed the structures, r²SCAN+rVV10 converged them, and any other method is a single point on those. Where 17 saddles from the same search were set against experiments, mostly for small molecules on silicon and metals, r²SCAN+rVV10's energy from the gas was off by 0.38 eV on average (70% of their mean size), and too low in 16. Against seven measured activation energies of eliminations from silanes, halodisilanes and germanes in the gas, r²SCAN+rVV10 with zero-point terms was off by 0.18 eV on average (8%), and missed our mark on the changes between like reactions (0.28 eV off, or about 100% of their mean size). On those molecules ωB97M-V (7%) and CCSD(T) (5%) met our marks. The highest step of one atom's removal didn't predict the measured activation energies of eight whole etches of Si and SiO₂, and missed our mark. Three of those, all by halogens or their atoms, had a stage for which no path to a stable product was found, and the other five were off by 0.8 eV on average (about 80%). RPBE has no dispersion term, so can put a state that dispersion binds, as it does a large adsorbed molecule, far too high. The methods' agreement is therefore also counted without it. A value “on a cluster” is a hybrid's on the slab, corrected to the named method on a cluster that is cut from it, and so isn't independent of that hybrid's."], "members": [{"member": "(OH)", "note": "Its own record lists a doubt. It counts from an adsorbed form off the path, in which one gas lies 5.5 Å from the nearest of the surface's reacting atoms, and 0.56 eV of it in r²SCAN+rVV10 is only the rise from there to the path's start.", "r²SCAN+rVV10": 1.4, "CCSD(T) on a cluster": 1.59, "HSE06-D3(BJ)": 1.52, "rev-vdW-DF2": 1.41, "RPBE": 1.46, "ωB97M-V": 1.44}, {"member": "F", "note": "Its own record lists a doubt.", "r²SCAN+rVV10": 1.06, "CCSD(T) on a cluster": 1.29, "HSE06-D3(BJ)": 1.21, "rev-vdW-DF2": 1.09, "RPBE": 1.22, "ωB97M-V": 1.16}], "agreement": {"margin": 0.03, "all methods but CCSD(T) on a cluster and RPBE": {"on_each_member's_sign": {"agree": 2, "disagree": 0}, "on_each_pair's_order": {"agree": 1, "disagree": 0}}, "all methods": {"on_each_member's_sign": {"agree": 2, "disagree": 0}, "on_each_pair's_order": {"agree": 1, "disagree": 0}}, "HSE06-D3(BJ) against r²SCAN+rVV10": {"on_each_member's_sign": {"agree": 2, "disagree": 0}, "on_each_pair's_order": {"agree": 1, "disagree": 0}, "mean_difference": 0.135, "mean_absolute_difference_as_percent_of_the_mean_size": 11.0, "mean_absolute_difference_in_changes_between_members_as_percent_of_their_mean_size": 8.8}, "rev-vdW-DF2 against r²SCAN+rVV10": {"on_each_member's_sign": {"agree": 2, "disagree": 0}, "on_each_pair's_order": {"agree": 1, "disagree": 0}, "mean_difference": 0.02, "mean_absolute_difference_as_percent_of_the_mean_size": 1.6, "mean_absolute_difference_in_changes_between_members_as_percent_of_their_mean_size": 5.9}, "ωB97M-V against r²SCAN+rVV10": {"on_each_member's_sign": {"agree": 2, "disagree": 0}, "on_each_pair's_order": {"agree": 1, "disagree": 0}, "mean_difference": 0.07, "mean_absolute_difference_as_percent_of_the_mean_size": 5.7, "mean_absolute_difference_in_changes_between_members_as_percent_of_their_mean_size": 17.6}, "CCSD(T) on a cluster against r²SCAN+rVV10": {"on_each_member's_sign": {"agree": 2, "disagree": 0}, "on_each_pair's_order": {"agree": 1, "disagree": 0}, "mean_difference": 0.21, "mean_absolute_difference_as_percent_of_the_mean_size": 17.1, "mean_absolute_difference_in_changes_between_members_as_percent_of_their_mean_size": 11.8}, "RPBE against r²SCAN+rVV10": {"on_each_member's_sign": {"agree": 2, "disagree": 0}, "on_each_pair's_order": {"agree": 1, "disagree": 0}, "mean_difference": 0.11, "mean_absolute_difference_as_percent_of_the_mean_size": 8.9, "mean_absolute_difference_in_changes_between_members_as_percent_of_their_mean_size": 29.4}}}, {"quantity": "the saddle's energy from the gas, in eV", "methods_and_checks": ["Plane-wave PAW DFT on slabs in the DFT code, with no zero-point terms. A learned potential proposed the structures, r²SCAN+rVV10 converged them, and any other method is a single point on those. Where 17 saddles from the same search were set against experiments, mostly for small molecules on silicon and metals, r²SCAN+rVV10's energy from the gas was off by 0.38 eV on average (70% of their mean size), and too low in 16. Against seven measured activation energies of eliminations from silanes, halodisilanes and germanes in the gas, r²SCAN+rVV10 with zero-point terms was off by 0.18 eV on average (8%), and missed our mark on the changes between like reactions (0.28 eV off, or about 100% of their mean size). On those molecules ωB97M-V (7%) and CCSD(T) (5%) met our marks. The highest step of one atom's removal didn't predict the measured activation energies of eight whole etches of Si and SiO₂, and missed our mark. Three of those, all by halogens or their atoms, had a stage for which no path to a stable product was found, and the other five were off by 0.8 eV on average (about 80%). RPBE has no dispersion term, so can put a state that dispersion binds, as it does a large adsorbed molecule, far too high. The methods' agreement is therefore also counted without it. A value “on a cluster” is a hybrid's on the slab, corrected to the named method on a cluster that is cut from it, and so isn't independent of that hybrid's."], "members": [{"member": "(OH)", "note": "Its own record lists a doubt.", "r²SCAN+rVV10": -0.06, "CCSD(T) on a cluster": 0.34, "HSE06-D3(BJ)": 0.16, "rev-vdW-DF2": 0.04, "RPBE": 0.64, "ωB97M-V": 0.17}, {"member": "F", "note": "Its own record lists a doubt.", "r²SCAN+rVV10": -0.16, "CCSD(T) on a cluster": 0.24, "HSE06-D3(BJ)": 0.06, "rev-vdW-DF2": -0.08, "RPBE": 0.45, "ωB97M-V": 0.09}], "agreement": {"margin": 0.03, "all methods but CCSD(T) on a cluster and RPBE": {"on_each_member's_sign": {"agree": 0, "disagree": 2}, "on_each_pair's_order": {"agree": 1, "disagree": 0}}, "all methods": {"on_each_member's_sign": {"agree": 0, "disagree": 2}, "on_each_pair's_order": {"agree": 1, "disagree": 0}}, "HSE06-D3(BJ) against r²SCAN+rVV10": {"on_each_member's_sign": {"agree": 0, "disagree": 2}, "on_each_pair's_order": {"agree": 1, "disagree": 0}, "mean_difference": 0.22, "mean_absolute_difference_as_percent_of_the_mean_size": 200.0, "mean_absolute_difference_in_changes_between_members_as_percent_of_their_mean_size": 0.0}, "rev-vdW-DF2 against r²SCAN+rVV10": {"on_each_member's_sign": {"agree": 1, "disagree": 1}, "on_each_pair's_order": {"agree": 1, "disagree": 0}, "mean_difference": 0.09, "mean_absolute_difference_as_percent_of_the_mean_size": 81.8, "mean_absolute_difference_in_changes_between_members_as_percent_of_their_mean_size": 20.0}, "ωB97M-V against r²SCAN+rVV10": {"on_each_member's_sign": {"agree": 0, "disagree": 2}, "on_each_pair's_order": {"agree": 1, "disagree": 0}, "mean_difference": 0.24, "mean_absolute_difference_as_percent_of_the_mean_size": 218.2, "mean_absolute_difference_in_changes_between_members_as_percent_of_their_mean_size": 20.0}, "CCSD(T) on a cluster against r²SCAN+rVV10": {"on_each_member's_sign": {"agree": 0, "disagree": 2}, "on_each_pair's_order": {"agree": 1, "disagree": 0}, "mean_difference": 0.4, "mean_absolute_difference_as_percent_of_the_mean_size": 363.6, "mean_absolute_difference_in_changes_between_members_as_percent_of_their_mean_size": 0.0}, "RPBE against r²SCAN+rVV10": {"on_each_member's_sign": {"agree": 0, "disagree": 2}, "on_each_pair's_order": {"agree": 1, "disagree": 0}, "mean_difference": 0.655, "mean_absolute_difference_as_percent_of_the_mean_size": 595.5, "mean_absolute_difference_in_changes_between_members_as_percent_of_their_mean_size": 90.0}}}, {"quantity": "the adsorption energy, in eV", "methods_and_checks": ["Plane-wave PAW DFT on slabs in the DFT code, with no zero-point terms. A learned potential proposed the structures, r²SCAN+rVV10 converged them, and any other method is a single point on those. Where 17 saddles from the same search were set against experiments, mostly for small molecules on silicon and metals, r²SCAN+rVV10's energy from the gas was off by 0.38 eV on average (70% of their mean size), and too low in 16. Against seven measured activation energies of eliminations from silanes, halodisilanes and germanes in the gas, r²SCAN+rVV10 with zero-point terms was off by 0.18 eV on average (8%), and missed our mark on the changes between like reactions (0.28 eV off, or about 100% of their mean size). On those molecules ωB97M-V (7%) and CCSD(T) (5%) met our marks. The highest step of one atom's removal didn't predict the measured activation energies of eight whole etches of Si and SiO₂, and missed our mark. Three of those, all by halogens or their atoms, had a stage for which no path to a stable product was found, and the other five were off by 0.8 eV on average (about 80%). RPBE has no dispersion term, so can put a state that dispersion binds, as it does a large adsorbed molecule, far too high. The methods' agreement is therefore also counted without it. A value “on a cluster” is a hybrid's on the slab, corrected to the named method on a cluster that is cut from it, and so isn't independent of that hybrid's."], "members": [{"member": "(OH)", "note": "Its own record lists a doubt.", "r²SCAN+rVV10": -1.47, "CCSD(T) on a cluster": -1.25, "HSE06-D3(BJ)": -1.36, "rev-vdW-DF2": -1.37, "RPBE": -0.82, "ωB97M-V": -1.27}, {"member": "F", "note": "Its own record lists a doubt.", "r²SCAN+rVV10": -1.22, "CCSD(T) on a cluster": -1.05, "HSE06-D3(BJ)": -1.15, "rev-vdW-DF2": -1.17, "RPBE": -0.77, "ωB97M-V": -1.07}], "agreement": {"margin": 0.03, "all methods but CCSD(T) on a cluster and RPBE": {"on_each_member's_sign": {"agree": 2, "disagree": 0}, "on_each_pair's_order": {"agree": 1, "disagree": 0}}, "all methods": {"on_each_member's_sign": {"agree": 2, "disagree": 0}, "on_each_pair's_order": {"agree": 1, "disagree": 0}}, "HSE06-D3(BJ) against r²SCAN+rVV10": {"on_each_member's_sign": {"agree": 2, "disagree": 0}, "on_each_pair's_order": {"agree": 1, "disagree": 0}, "mean_difference": 0.09, "mean_absolute_difference_as_percent_of_the_mean_size": 6.7, "mean_absolute_difference_in_changes_between_members_as_percent_of_their_mean_size": 16.0}, "rev-vdW-DF2 against r²SCAN+rVV10": {"on_each_member's_sign": {"agree": 2, "disagree": 0}, "on_each_pair's_order": {"agree": 1, "disagree": 0}, "mean_difference": 0.075, "mean_absolute_difference_as_percent_of_the_mean_size": 5.6, "mean_absolute_difference_in_changes_between_members_as_percent_of_their_mean_size": 20.0}, "ωB97M-V against r²SCAN+rVV10": {"on_each_member's_sign": {"agree": 2, "disagree": 0}, "on_each_pair's_order": {"agree": 1, "disagree": 0}, "mean_difference": 0.175, "mean_absolute_difference_as_percent_of_the_mean_size": 13.0, "mean_absolute_difference_in_changes_between_members_as_percent_of_their_mean_size": 20.0}, "CCSD(T) on a cluster against r²SCAN+rVV10": {"on_each_member's_sign": {"agree": 2, "disagree": 0}, "on_each_pair's_order": {"agree": 1, "disagree": 0}, "mean_difference": 0.195, "mean_absolute_difference_as_percent_of_the_mean_size": 14.5, "mean_absolute_difference_in_changes_between_members_as_percent_of_their_mean_size": 20.0}, "RPBE against r²SCAN+rVV10": {"on_each_member's_sign": {"agree": 2, "disagree": 0}, "on_each_pair's_order": {"agree": 1, "disagree": 0}, "mean_difference": 0.55, "mean_absolute_difference_as_percent_of_the_mean_size": 40.9, "mean_absolute_difference_in_changes_between_members_as_percent_of_their_mean_size": 80.0}}}, {"quantity": "the reaction energy, in eV", "methods_and_checks": ["Plane-wave PAW DFT on slabs in the DFT code, with no zero-point terms. A learned potential proposed the structures, r²SCAN+rVV10 converged them, and any other method is a single point on those. Where 17 saddles from the same search were set against experiments, mostly for small molecules on silicon and metals, r²SCAN+rVV10's energy from the gas was off by 0.38 eV on average (70% of their mean size), and too low in 16. Against seven measured activation energies of eliminations from silanes, halodisilanes and germanes in the gas, r²SCAN+rVV10 with zero-point terms was off by 0.18 eV on average (8%), and missed our mark on the changes between like reactions (0.28 eV off, or about 100% of their mean size). On those molecules ωB97M-V (7%) and CCSD(T) (5%) met our marks. The highest step of one atom's removal didn't predict the measured activation energies of eight whole etches of Si and SiO₂, and missed our mark. Three of those, all by halogens or their atoms, had a stage for which no path to a stable product was found, and the other five were off by 0.8 eV on average (about 80%). RPBE has no dispersion term, so can put a state that dispersion binds, as it does a large adsorbed molecule, far too high. The methods' agreement is therefore also counted without it. A value “on a cluster” is a hybrid's on the slab, corrected to the named method on a cluster that is cut from it, and so isn't independent of that hybrid's."], "members": [{"member": "(OH)", "note": "Its own record lists a doubt. It's to the lowest product found, which is at another bond or site than the path. The path's own is -1.09 eV in r²SCAN+rVV10.", "r²SCAN+rVV10": -1.68, "CCSD(T) on a cluster": -1.61, "HSE06-D3(BJ)": -1.56, "rev-vdW-DF2": -1.55, "RPBE": -1.27, "ωB97M-V": -1.64}, {"member": "F", "note": "Its own record lists a doubt. It's to the lowest product found, which is at another bond or site than the path. The path's own is -1.14 eV in r²SCAN+rVV10.", "r²SCAN+rVV10": -1.65, "CCSD(T) on a cluster": -1.58, "HSE06-D3(BJ)": -1.54, "rev-vdW-DF2": -1.52, "RPBE": -1.3, "ωB97M-V": -1.61}], "agreement": {"margin": 0.03, "all methods but CCSD(T) on a cluster and RPBE": {"on_each_member's_sign": {"agree": 2, "disagree": 0}, "on_each_pair's_order": {"agree": 0, "disagree": 0, "too_close_to_tell": 1}}, "all methods": {"on_each_member's_sign": {"agree": 2, "disagree": 0}, "on_each_pair's_order": {"agree": 0, "disagree": 0, "too_close_to_tell": 1}}, "HSE06-D3(BJ) against r²SCAN+rVV10": {"on_each_member's_sign": {"agree": 2, "disagree": 0}, "on_each_pair's_order": {"agree": 0, "disagree": 0, "too_close_to_tell": 1}, "mean_difference": 0.115, "mean_absolute_difference_as_percent_of_the_mean_size": 6.9, "mean_absolute_difference_in_changes_between_members_as_percent_of_their_mean_size": 33.3}, "rev-vdW-DF2 against r²SCAN+rVV10": {"on_each_member's_sign": {"agree": 2, "disagree": 0}, "on_each_pair's_order": {"agree": 0, "disagree": 0, "too_close_to_tell": 1}, "mean_difference": 0.13, "mean_absolute_difference_as_percent_of_the_mean_size": 7.8, "mean_absolute_difference_in_changes_between_members_as_percent_of_their_mean_size": 0.0}, "ωB97M-V against r²SCAN+rVV10": {"on_each_member's_sign": {"agree": 2, "disagree": 0}, "on_each_pair's_order": {"agree": 0, "disagree": 0, "too_close_to_tell": 1}, "mean_difference": 0.04, "mean_absolute_difference_as_percent_of_the_mean_size": 2.4, "mean_absolute_difference_in_changes_between_members_as_percent_of_their_mean_size": 0.0}, "CCSD(T) on a cluster against r²SCAN+rVV10": {"on_each_member's_sign": {"agree": 2, "disagree": 0}, "on_each_pair's_order": {"agree": 0, "disagree": 0, "too_close_to_tell": 1}, "mean_difference": 0.07, "mean_absolute_difference_as_percent_of_the_mean_size": 4.2, "mean_absolute_difference_in_changes_between_members_as_percent_of_their_mean_size": 0.0}, "RPBE against r²SCAN+rVV10": {"on_each_member's_sign": {"agree": 2, "disagree": 0}, "on_each_pair's_order": {"agree": 0, "disagree": 0, "too_close_to_tell": 1}, "mean_difference": 0.38, "mean_absolute_difference_as_percent_of_the_mean_size": 22.8, "mean_absolute_difference_in_changes_between_members_as_percent_of_their_mean_size": 200.0}}}]}